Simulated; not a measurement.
{"formula": "NaBa3N", "space_group": "P6_3/mmc", "property": "orbital make-up of the electronic states", "method": {"name": "r²SCAN+rVV10, with Löwdin's projections of the states", "program": "our DFT code", "known_error": "In our tests on 61 crystals, our DFT code and VASP agreed within 0.05 eV on a centre and 1 point on a share nine times in ten, but another choice of orbitals often changes a share by 10 to 60% of itself, and typically moves a centre by 0.1 eV, or by 0.3 for an early metal's d and 0.7 for a metal's p."}, "notes": ["Our DFT code projects the states on free atoms' orbitals, made orthogonal by Löwdin's method, and our own script averages over energy, so counts and shares are approximate."], "caution": "The crystal's structure or ground state is in some doubt; see the notes after the results.", "values": {"filled_shells": null, "shares_at_the_fermi_level_percent": null}, "structure": {"cell": {"a": 8.456, "c": 6.917}, "sites": [["Na", "2c", "1/3", "2/3", 0.25], ["Ba", "6h", 0.8572, 0.7144, 0.25], ["N", "2a", 0, 0, 0]], "relaxed_in": "r²SCAN+rVV10", "starting_structure": "a calculated one from the Materials Project"}, "ground_state": {"method": "r²SCAN+rVV10", "program": "our DFT code", "energy_above_hull_meV_per_atom": 0, "magnetic_order": "ferromagnetic", "kind_of_order_is_decided_in_this_method": false}, "notes_on_the_results": {"notes": ["A run for this analysis departs from the ground state's: a moment differs by 0.24 μB. So one of the two isn't converged, or they are in different states. For that reason its figures, which follow, don't count as the crystal's values. Filled states per atom, of the shells that this analysis covers, with their centre, and in brackets their mean energies around the 10% and the 90% mark: Ba 5p, 6.0 electrons at −14.30 eV (−15.11 to −13.57); N 2p, 4.7 electrons at −2.33 eV (−2.54 to −1.81). Energies are from the Fermi level, and states are counted down to −12 eV, or −17 for Ba 5p. A shell may have gaps between its marks, and a little weight in a distant band can pull either one far out.", "A run for this analysis departs from the ground state's: a moment differs by 0.24 μB. So one of the two isn't converged, or they are in different states. For that reason its figures, which follow, don't count as the crystal's values. States at the Fermi level, per eV and per atom of each element: Ba 5d 0.566 and N 2p 0.145. So the states there are 57% Ba 5d, 5% N 2p and 38% in other orbitals. The d shell of Ba is wide enough to take in part of its neighbours' states, so its share can be too high. All the states, of both spins, per eV and atom: 0.595 at the Fermi level. Below it they average 0.631 over 0.3 eV and 0.437 over 1.5 eV, and above it 0.744 and 1.082. Within 1.5 eV of the Fermi level, and averaged over about 0.1 eV, that density is highest (1.71) at +1.15 eV. It is lowest (0.052) at −0.90 eV.", "The remaining notes are on the crystal's structure and ground state.", "The magnetic order is undecided, since no order with opposed spins was tried. DFT often gives a metal weak moments that the real one lacks, so this one's may not be real."]}, "run_times": {"this_property": ["Our DFT code, r²SCAN+rVV10 single point with density of states, 8 runs (10 atoms, 810-point k-mesh for the density of states, spin-polarised): from 73 s to 3.5 min (both of those: 5×5×5 k-mesh) on 16 vCPUs (AMD EPYC), summing to 16 min.", "Of these, the runs added for the analysis of the shells (methods run: r²SCAN+rVV10) used 2.2 vCPU-hours.", "Of these, the runs added for the analysis of the Fermi level (methods run: r²SCAN+rVV10) used 2.2 vCPU-hours.", "A calculation may also rest on runs that weren't added for it."]}}